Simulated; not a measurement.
{"material": "amorphous SiO₂/largely crystalline HfO₂ with an oxide layer of 75% C and 25% Lu", "family": "dipole layers between amorphous silica and largely crystalline hafnia", "design": {"dopant": "Lu", "codopant": "C", "share": 75}, "added_cations_1e14_per_cm2": {"C": 5.44, "Lu": 1.81}, "method": "Learned potentials made this structure. NEP89 quenched the two films, and PET-MAD relaxed them, and then, with every mass set to 25 u, melted the middle of the stack at 5000 K, held it at 3200 K for 4.5 ps, cooled it to 1400 K in 9 ps and then to 100 K, and relaxed it. r²SCAN at 500 eV (PAW, Γ point, dipole correction) then relaxed it for up to 12 steps, towards 0.12 eV/Å. Atoms tagged 0 stayed where the potentials put them, and those tagged 2 moved as one body. The undoped stacks' and crystalline oxides' values were calculated beforehand in the DFT code, with the same PAW files. A threshold shift is the vacuum step of a blank, which is the same stack with a layer of HfO₂, less this stack's. In trials with C alone, no chain of bonds joined the silica to the hafnia in 12 of 16 cells. The shift of such a cell is that of two separate faces with the oxide between them, and not of a bonded gate stack. About half of the carbon was free CO₂.", "check_against_measurements": "This method missed its check: for six elements, differences between mean shifts were 0.32 V off, where 0.25 was allowed and predicting no change gives 0.44. That supports a large change's direction, and not its size. The other quantities are unchecked. No measured shift was compared for C. No measured shift was compared for Lu.", "limits": "There is no silicon channel, gate metal or fixed charge, and the layer was put at the interface by hand. The potentials have no explicit long-range electrostatics. PET-MAD's energies favour large dipoles more than r²SCAN's do, so it probably exaggerates differences between layers. The slab's free faces can set its gap. The melt's height is fixed by an assumed volume for each oxide, which the added thickness mostly repeats.", "note": "This is one small glass. Its step scatters from glass to glass by 0.6 to 1.2 V, depending on the layer, so only the mean of many is a prediction. A state's shares are as the DFT code divides it among the atoms, and another division would give other shares.", "zero_of_the_shifts": "The blank only adds HfO₂ to HfO₂, which should shift nothing, yet its vacuum step lies 0.26 ± 0.05 V from that of the stack with no layer, for an unknown cause. So the zero of these shifts is unsure by about that much, and those from the blank were mostly more negative than the measured ones.", "threshold_shift_of_all_cells_V": {"mean": -0.466, "standard_error": 0.112, "cells": 119, "mean_from_the_stack_with_no_layer": -0.196}, "r2SCAN": {"vacuum_step_hafnia_less_silica_eV": -1.276, "slab_gap_eV": 4.232, "highest_filled_state_shares": {"O": 0.94, "Si": 0.0, "Hf": 0.06, "Lu": 0.0, "C": 0.0}, "lowest_empty_state_shares": {"O": 0.38, "Si": 0.0, "Hf": 0.62, "Lu": 0.0, "C": 0.0}, "threshold_shift_V": -0.427, "largest_force_left_eV_per_angstrom": 0.558, "dopants": {"C": {"effective_coordination_number": 2.29, "oxygen_bond_angstrom": 1.201, "share_of_its_oxygens_on_Si": 0.0, "share_of_its_oxygens_on_Hf": 0.29}, "Lu": {"effective_coordination_number": 5.19, "oxygen_bond_angstrom": 2.208, "share_of_its_oxygens_on_Si": 0.33, "share_of_its_oxygens_on_Hf": 0.22}}, "Si_O_Si_bridges": 46, "oxygens_on_one_Si": 4, "O_O_bonds": 0}, "structure_from_the_learned_potentials": {"cell_angstrom": [10.5, 10.5, 30.0], "elements": "O O O O O Si Si Si Si O Si Si O O O O O O O O Si Si O O Si Si O O O O Si O O Si Si O O Si O O Si Si Si Si O Si O O O O O O Si Si O O O Si O O O O O Si O O O O O Si O O Hf O Hf Hf Hf Hf O O O O O O O O O O O Hf O O O O O O O O O O O O O O Hf Hf Hf O O O O O Hf Hf Hf O O O O O Hf Hf Hf Hf Hf Hf O Hf O Hf Hf O O O O O Hf Hf O O Hf O O O O Lu O O O O O C C C O C O Lu O O O O C O C O O", "tags": "01101001111001001110010101100011110000111111101110000111000000000011100122111121112121122122212112121221121221212121121212212222112211112122211211111111111111111111111", "positions_angstrom": [[1.5, 6.109, 8.668], [9.105, 1.541, 12.338], [8.593, 9.551, 11.55], [9.453, 1.032, 5.341], [9.825, 10.364, 14.603], [4.208, 8.184, 6.347], [9.647, 2.476, 6.136], [9.596, 8.298, 11.571], [0.586, 9.874, 13.739], [4.04, 9.478, 10.868], [7.254, 4.206, 9.593], [3.072, 6.487, 8.535], [7.533, 4.379, 8.038], [0.406, 3.222, 11.615], [8.498, 3.562, 5.723], [2.8, 2.696, 7.661], [1.048, 0.75, 12.871], [8.922, 4.533, 12.466], [5.891, 7.672, 11.465], [9.347, 2.106, 7.699], [7.524, 4.675, 6.451], [9.688, 4.175, 11.052], [7.769, 8.031, 7.78], [6.648, 5.628, 12.927], [6.704, 9.218, 7.81], [0.047, 6.696, 9.087], [8.542, 7.125, 11.933], [3.265, 4.152, 5.576], [8.193, 6.123, 6.067], [9.105, 8.671, 5.54], [0.076, 2.075, 12.795], [6.558, 3.05, 12.533], [9.36, 0.677, 9.803], [6.052, 2.25, 11.238], [9.963, 10.041, 5.853], [0.976, 9.902, 5.333], [5.645, 8.907, 6.625], [2.952, 1.328, 8.525], [4.619, 1.545, 11.475], [2.468, 1.147, 10.07], [7.04, 6.557, 11.656], [4.898, 8.198, 10.289], [8.524, 0.6, 11.176], [7.448, 4.231, 13.19], [10.061, 5.406, 10.032], [2.338, 2.895, 6.104], [6.993, 0.981, 10.908], [3.87, 6.959, 9.915], [7.09, 5.658, 10.29], [3.351, 7.867, 7.7], [0.69, 3.065, 5.972], [9.98, 10.101, 7.475], [4.397, 5.188, 6.214], [3.972, 0.52, 10.409], [5.854, 8.86, 9.162], [7.807, 3.888, 14.697], [5.934, 4.643, 6.011], [2.359, 10.478, 5.948], [3.961, 5.355, 7.783], [3.424, 9.337, 5.527], [2.252, 0.192, 7.581], [2.692, 1.472, 5.354], [4.458, 0.77, 8.789], [8.807, 7.499, 6.673], [10.143, 7.243, 7.536], [4.354, 6.725, 5.6], [10.334, 7.932, 10.14], [8.534, 3.402, 10.212], [5.984, 3.267, 9.961], [9.003, 0.622, 8.257], [7.481, 0.161, 7.827], [7.888, 7.209, 18.151], [3.871, 4.974, 24.238], [5.021, 3.223, 24.663], [7.779, 8.591, 20.378], [5.218, 3.278, 19.418], [0.548, 6.812, 19.274], [0.311, 10.02, 19.303], [10.271, 3.233, 24.667], [3.908, 3.205, 20.9], [5.888, 2.77, 16.507], [1.364, 3.34, 20.943], [2.579, 3.231, 24.613], [0.557, 10.254, 17.25], [5.342, 4.974, 22.849], [9.041, 2.937, 20.129], [7.001, 6.679, 20.766], [5.341, 8.476, 22.846], [10.268, 10.232, 24.661], [4.93, 10.452, 18.917], [7.826, 10.23, 24.612], [7.868, 8.48, 22.655], [5.342, 1.478, 22.844], [6.748, 10.202, 21.063], [2.576, 10.228, 24.609], [8.83, 10.481, 19.571], [3.896, 1.893, 18.767], [2.62, 1.483, 22.654], [7.85, 1.555, 16.306], [2.619, 8.482, 22.65], [10.088, 3.292, 17.114], [5.018, 10.227, 24.659], [5.016, 6.725, 24.661], [8.285, 5.96, 16.369], [2.718, 4.915, 20.593], [1.207, 10.233, 23.136], [2.618, 1.508, 20.484], [7.87, 4.979, 22.657], [10.267, 6.729, 24.663], [0.237, 8.626, 12.694], [7.825, 6.733, 24.612], [4.845, 8.709, 14.355], [6.46, 3.227, 23.137], [7.77, 1.408, 20.51], [1.21, 3.233, 23.138], [6.021, 8.596, 19.143], [1.595, 4.973, 18.86], [7.871, 1.482, 22.656], [1.232, 10.45, 20.993], [7.828, 3.23, 24.614], [0.204, 3.441, 19.057], [3.869, 8.476, 24.235], [9.119, 8.48, 24.24], [7.976, 4.795, 20.506], [6.456, 6.726, 23.137], [9.122, 4.979, 24.241], [2.575, 6.732, 24.605], [3.874, 1.476, 24.237], [1.544, 6.55, 20.993], [2.205, 9.084, 16.722], [6.458, 10.228, 23.137], [0.091, 8.482, 22.85], [6.619, 3.216, 21.004], [2.751, 7.158, 16.405], [3.595, 5.158, 15.909], [1.774, 9.443, 14.771], [9.123, 1.482, 24.241], [5.862, 6.573, 18.685], [0.092, 1.485, 22.85], [2.62, 4.976, 22.652], [1.205, 6.73, 23.134], [3.852, 10.421, 20.455], [1.561, 8.442, 18.643], [0.091, 4.981, 22.848], [6.386, 1.509, 19.044], [9.625, 4.49, 15.419], [9.766, 8.214, 20.038], [4.83, 6.656, 17.033], [3.85, 9.909, 17.343], [2.496, 6.054, 12.896], [4.413, 5.355, 19.518], [5.312, 9.767, 14.332], [6.878, 2.198, 16.363], [2.829, 2.244, 15.027], [3.484, 2.644, 14.177], [8.724, 6.679, 17.301], [9.99, 6.892, 17.406], [10.262, 1.279, 16.034], [9.653, 5.314, 19.656], [5.772, 0.334, 14.332], [6.79, 4.706, 18.861], [2.166, 1.814, 15.892], [3.699, 6.255, 16.41], [1.02, 1.581, 19.067], [1.664, 5.923, 13.671], [0.78, 5.793, 14.431], [0.014, 2.748, 14.29]]}, "structure_after_r2SCAN": {"cell_angstrom": [10.5, 10.5, 30.0], "elements": "O O O O O Si Si Si Si O Si Si O O O O O O O O Si Si O O Si Si O O O O Si O O Si Si O O Si O O Si Si Si Si O Si O O O O O O Si Si O O O Si O O O O O Si O O O O O Si O O Hf O Hf Hf Hf Hf O O O O O O O O O O O Hf O O O O O O O O O O O O O O Hf Hf Hf O O O O O Hf Hf Hf O O O O O Hf Hf Hf Hf Hf Hf O Hf O Hf Hf O O O O O Hf Hf O O Hf O O O O Lu O O O O O C C C O C O Lu O O O O C O C O O", "tags": "01101001111001001110010101100011110000111111101110000111000000000011100122111121112121122122212112121221121221212121121212212222112211112122211211111111111111111111111", "positions_angstrom": [[1.5, 6.109, 8.668], [9.184, 1.556, 12.276], [8.598, 9.547, 11.556], [9.453, 1.032, 5.341], [10.081, 10.413, 14.395], [4.208, 8.184, 6.347], [9.647, 2.476, 6.136], [9.59, 8.286, 11.511], [0.765, 9.872, 13.474], [4.041, 9.468, 10.86], [7.23, 4.2, 9.586], [3.072, 6.487, 8.535], [7.533, 4.379, 8.038], [0.459, 3.2, 11.39], [8.498, 3.562, 5.723], [2.8, 2.696, 7.661], [1.173, 0.714, 12.544], [9.013, 4.512, 12.424], [5.891, 7.651, 11.469], [9.347, 2.106, 7.699], [7.524, 4.675, 6.451], [9.707, 4.161, 10.966], [7.769, 8.031, 7.78], [6.709, 5.576, 12.908], [6.704, 9.218, 7.81], [0.04, 6.693, 9.055], [8.546, 7.114, 11.895], [3.265, 4.152, 5.576], [8.193, 6.123, 6.067], [9.105, 8.671, 5.54], [0.216, 2.046, 12.569], [6.612, 3.018, 12.518], [9.381, 0.652, 9.794], [6.067, 2.232, 11.23], [9.963, 10.041, 5.853], [0.976, 9.902, 5.333], [5.645, 8.907, 6.625], [2.952, 1.328, 8.525], [4.639, 1.525, 11.473], [2.476, 1.149, 10.068], [7.046, 6.539, 11.647], [4.902, 8.189, 10.292], [8.546, 0.592, 11.166], [7.529, 4.188, 13.157], [10.027, 5.404, 9.959], [2.338, 2.895, 6.104], [7.018, 0.977, 10.892], [3.873, 6.953, 9.912], [7.067, 5.653, 10.273], [3.351, 7.867, 7.7], [0.69, 3.065, 5.972], [9.98, 10.101, 7.475], [4.397, 5.188, 6.214], [3.974, 0.513, 10.407], [5.863, 8.847, 9.166], [7.984, 3.802, 14.625], [5.934, 4.643, 6.011], [2.359, 10.478, 5.948], [3.961, 5.355, 7.783], [3.424, 9.337, 5.527], [2.252, 0.192, 7.581], [2.692, 1.472, 5.354], [4.458, 0.77, 8.789], [8.807, 7.499, 6.673], [10.143, 7.243, 7.536], [4.354, 6.725, 5.6], [10.293, 7.935, 10.07], [8.51, 3.394, 10.192], [5.968, 3.255, 9.959], [9.003, 0.622, 8.257], [7.481, 0.161, 7.827], [8.053, 7.086, 17.54], [4.008, 4.911, 23.712], [5.158, 3.16, 24.136], [7.936, 8.555, 19.882], [5.352, 3.227, 18.869], [0.68, 6.701, 18.75], [0.472, 9.9, 18.808], [10.408, 3.17, 24.14], [4.048, 3.135, 20.35], [6.057, 2.32, 15.885], [1.527, 3.272, 20.443], [2.716, 3.167, 24.087], [0.858, 10.148, 16.814], [5.479, 4.911, 22.322], [9.17, 2.878, 19.673], [7.152, 6.622, 20.23], [5.478, 8.413, 22.32], [10.405, 10.168, 24.135], [5.126, 10.398, 18.426], [7.963, 10.167, 24.086], [8.005, 8.417, 22.128], [5.479, 1.414, 22.317], [6.864, 10.156, 20.532], [2.713, 10.164, 24.083], [8.992, 10.415, 19.093], [4.051, 1.808, 18.241], [2.757, 1.419, 22.128], [8.165, 1.354, 15.976], [2.756, 8.418, 22.123], [10.223, 3.346, 16.728], [5.155, 10.163, 24.133], [5.153, 6.661, 24.135], [8.426, 6.248, 15.519], [2.885, 4.87, 20.083], [1.344, 10.169, 22.61], [2.771, 1.44, 19.939], [8.006, 4.915, 22.131], [10.404, 6.666, 24.136], [0.309, 8.586, 12.54], [7.961, 6.67, 24.086], [4.988, 8.377, 14.22], [6.597, 3.163, 22.61], [7.912, 1.352, 19.991], [1.347, 3.17, 22.612], [6.25, 8.55, 18.612], [1.756, 4.908, 18.376], [8.008, 1.419, 22.129], [1.389, 10.383, 20.464], [7.965, 3.167, 24.087], [0.345, 3.404, 18.635], [4.006, 8.412, 23.709], [9.256, 8.416, 23.714], [8.096, 4.721, 19.992], [6.593, 6.663, 22.611], [9.259, 4.916, 23.715], [2.712, 6.668, 24.079], [4.011, 1.413, 23.711], [1.67, 6.481, 20.476], [2.436, 8.94, 16.28], [6.594, 10.164, 22.61], [0.228, 8.418, 22.324], [6.733, 3.156, 20.475], [2.785, 6.925, 15.918], [3.653, 4.866, 15.993], [2.032, 9.393, 14.372], [9.26, 1.418, 23.715], [6.05, 6.527, 18.198], [0.229, 1.422, 22.324], [2.757, 4.913, 22.126], [1.342, 6.667, 22.607], [4.002, 10.358, 19.933], [1.74, 8.301, 18.171], [0.227, 4.917, 22.322], [6.552, 1.471, 18.52], [9.876, 4.571, 15.028], [9.896, 8.131, 19.467], [4.87, 6.627, 16.639], [4.076, 9.771, 16.874], [3.028, 6.458, 12.926], [4.601, 5.329, 19.073], [5.506, 9.408, 14.107], [7.13, 1.894, 15.888], [3.052, 2.4, 14.766], [3.658, 2.866, 13.909], [8.854, 6.647, 16.619], [10.14, 6.561, 16.832], [10.577, 1.351, 15.8], [9.802, 5.242, 19.238], [6.026, -0.054, 14.006], [6.942, 4.638, 18.316], [2.44, 1.891, 15.631], [3.746, 6.068, 16.166], [1.125, 1.531, 18.527], [2.025, 6.146, 13.397], [0.988, 5.808, 13.832], [0.291, 2.752, 14.038]]}, "run_times": ["melt and quench of 2 cells with the learned potential PET-MAD, 64 runs (167 atoms): 2,391 to 5,762 s each on 4 vCPUs (AMD EPYC, Intel Xeon).", "r²SCAN relaxation, 122 runs (167 atoms): 195 to 1,183 s each on 16 vCPUs (AMD EPYC, Intel Xeon).", "HSE06 single point, 4 runs (167 atoms): 502 to 599 s each on 16 vCPUs (AMD EPYC).", "r²SCAN relaxation (167 atoms): 534 s on 16 vCPUs (AMD EPYC)."]}